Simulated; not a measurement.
{"formula": "C3H8ClNO2", "space_group": "P2_1/c", "property": "electric field gradients and quadrupole couplings", "method": {"name": "r²SCAN+rVV10", "program": "dft", "known_error": "In our tests on 74 crystals, 83 quadrupole couplings of various elements lay typically 10% from the measured ones, and within 25% four times in five, though small ones can be far off."}, "notes": ["The gradients are for atoms at rest. Vzz is the tensor's principal value of largest size. A coupling is the size of eQVzz/h, for the isotope's tabulated quadrupole moment Q (Stone, IAEA, INDC(NDS)-0833, 2021). A site's number counts its element's sites in the structure's order.", "Our tests had no ²H, and no ¹⁴N in a molecule. Where water or a CH₃, NH₃ or NH₄ group turns, a measured coupling is an average, and can be far smaller.", "The remaining notes are on the crystal's structure and ground state.", "In a crystal of molecules, the gap in r²SCAN+rVV10 was typically 35 to 45% narrower than by G₀W₀ in our tests."], "caution": "Some of these results are doubtful; see the notes after them.", "values": {"sites": {"C1": {"Vzz_1e21_V_per_m2": 3.55, "asymmetry": 0.9}, "C2": {"Vzz_1e21_V_per_m2": 5.4, "asymmetry": 0.04}, "C3": {"Vzz_1e21_V_per_m2": 3.46, "asymmetry": 0.45}, "H1": {"Vzz_1e21_V_per_m2": 2.78, "asymmetry": 0.08, "isotope": "2H", "quadrupole_coupling_size_MHz": 0.192, "highest_NQR_line_MHz": 0.148}, "H2": {"Vzz_1e21_V_per_m2": 2.67, "asymmetry": 0.09, "isotope": "2H", "quadrupole_coupling_size_MHz": 0.185, "highest_NQR_line_MHz": 0.143}, "H3": {"Vzz_1e21_V_per_m2": 2.66, "asymmetry": 0.09, "isotope": "2H", "quadrupole_coupling_size_MHz": 0.184, "highest_NQR_line_MHz": 0.142}, "H4": {"Vzz_1e21_V_per_m2": 2.57, "asymmetry": 0.06, "isotope": "2H", "quadrupole_coupling_size_MHz": 0.178, "highest_NQR_line_MHz": 0.136}, "H5": {"Vzz_1e21_V_per_m2": 2.71, "asymmetry": 0.09, "isotope": "2H", "quadrupole_coupling_size_MHz": 0.187, "highest_NQR_line_MHz": 0.144}, "H6": {"Vzz_1e21_V_per_m2": 2.95, "asymmetry": 0.01, "isotope": "2H", "quadrupole_coupling_size_MHz": 0.204, "highest_NQR_line_MHz": 0.153}, "H7": {"Vzz_1e21_V_per_m2": 2.45, "asymmetry": 0.05, "isotope": "2H", "quadrupole_coupling_size_MHz": 0.169, "highest_NQR_line_MHz": 0.129}, "H8": {"Vzz_1e21_V_per_m2": 2.45, "asymmetry": 0.05, "isotope": "2H", "quadrupole_coupling_size_MHz": 0.17, "highest_NQR_line_MHz": 0.129}, "O1": {"Vzz_1e21_V_per_m2": 15.3, "asymmetry": 0.32, "isotope": "17O", "quadrupole_coupling_size_MHz": 9.47, "highest_NQR_line_MHz": 2.78}, "O2": {"Vzz_1e21_V_per_m2": -14.3, "asymmetry": 0.07, "isotope": "17O", "quadrupole_coupling_size_MHz": 8.88, "highest_NQR_line_MHz": 2.66}, "N": {"Vzz_1e21_V_per_m2": 2.73, "asymmetry": 0.31, "isotope": "14N", "quadrupole_coupling_size_MHz": 1.35, "highest_NQR_line_MHz": 1.12}, "Cl": {"Vzz_1e21_V_per_m2": 2.51, "asymmetry": 0.8, "Vzz_axis": "along c", "isotope": "35Cl", "quadrupole_coupling_size_MHz": 4.96, "highest_NQR_line_MHz": 2.73}}}, "structure": {"cell": {"a": 8.263, "b": 12.43, "c": 5.464, "beta": 100.91}, "sites": [["C", "4e", 0.0888, 0.1297, 0.3101], ["C", "4e", 0.1832, 0.6151, 0.1166], ["C", "4e", 0.2011, 0.0971, 0.1368], ["H", "4e", 0.1272, 0.6096, 0.9201], ["H", "4e", 0.1481, 0.1197, 0.9458], ["H", "4e", 0.2327, 0.6957, 0.159], ["H", "4e", 0.219, 0.0101, 0.1431], ["H", "4e", 0.2792, 0.5548, 0.1675], ["H", "4e", 0.3565, 0.2307, 0.2051], ["H", "4e", 0.4207, 0.1265, 0.3913], ["H", "4e", 0.438, 0.126, 0.0851], ["O", "4e", 0.0617, 0.5917, 0.2691], ["O", "4e", 0.1319, 0.1812, 0.5], ["N", "4e", 0.3635, 0.148, 0.2111], ["Cl", "4e", 0.4614, 0.6164, 0.7353]], "relaxed_in": "r²SCAN+rVV10", "starting_structure": "a measured one from the Crystallography Open Database"}, "ground_state": {"method": "r²SCAN+rVV10", "program": "dft", "energy_above_hull_meV_per_atom": 162, "magnetic_order": "none"}, "notes_on_the_results": {"notes": ["By Löwdin's projections, Cl's p orbital along the axis of Vzz holds 1.85 electrons, and the two across it 1.92 each on average. These counts move charge from anions to cations, so they compare only between sites with like neighbours, and to about 0.03 electron. In our tests an imbalance of under 0.2 electron followed the gradient poorly.", "Where the asymmetry is near 1, Vzz's sign and axis say little.", "The remaining notes are on the crystal's structure and ground state.", "Its volume ends 5% smaller than in the measured structure from which it began. The calculation leaves out thermal and zero-point expansion.", "Another structure of this formula, a measured one (COD 5000112) in space group P2_12_12_1, made of separate Cl and C₃H₈O₂N groups whose atoms are bonded differently, lies 42 meV per atom below the crystal."]}, "run_times": {"this_property": ["r²SCAN+rVV10 single point with electric field gradients (60 atoms, 84 k-points): 17 s on 16 vCPUs (AMD EPYC).", "r²SCAN+rVV10 single point (60 atoms, 84 k-points): 25 s on 16 vCPUs (AMD EPYC).", "Together these used 11 vCPU-minutes."]}}